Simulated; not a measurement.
{"formula": "Na9U3Si4O20F2", "space_group": "P2/m", "property": "band gap", "method": {"name": "HSE06, without phonons or spin–orbit coupling", "program": "dft", "known_error": "We have no test on such magnets, and in our tests on four magnetic dioxides of actinides HSE06 missed the measured gap by 0.3 eV on average."}, "notes": ["HSE06 with spin–orbit coupling isn't set up here for magnets.", "Spin–orbit coupling, which is left out, splits a partly filled f shell, and may change this gap markedly.", "Coordinates of k are in the reciprocal axes of the conventional cell.", "The remaining notes are on the crystal's structure and ground state.", "The ground state's moments on uranium are the spins alone, without the orbital moments that spin–orbit coupling brings. The real moments on uranium, and their order, may be quite different, or they may vanish.", "The ground state's band edges weren't searched for again with spin–orbit coupling, so its gap with that may be too wide. The ground state's two gaps alone don't show whether spin–orbit coupling has inverted the bands.", "r²SCAN+U can choose the wrong magnetic order, or give one to a crystal that really has none."], "caution": "The crystal's structure or ground state is in some doubt; see the notes after the results.", "values": {"band_gap_eV": 2.01, "gap_type": "direct", "valence_top_at": "Γ", "conduction_bottom_at": "Γ", "least_direct_gap_eV": 2.01, "band_gap_with_spin_orbit_eV": null, "sizes_of_the_largest_moments_within_atomic_spheres_μB": {"U": 0.78}}, "structure": {"cell": {"a": 5.866, "b": 7.391, "c": 11.81, "beta": 95.09}, "sites": [["Na", "1a", 0, 0, 0], ["Na", "2j", 0.5, 0.248, 0], ["Na", "2k", 0, 0.2727, 0.5], ["Na", "2l", 0.5, 0.274, 0.5], ["Na", "2n", 0.2826, 0.5, 0.721], ["U", "1b", 0, 0.5, 0], ["U", "2m", 0.2877, 0, 0.713], ["Si", "4o", 0.2022, 0.2828, 0.2366], ["O", "2m", 0.2638, 0, 0.5544], ["O", "2m", 0.3153, 0, 0.8706], ["O", "2n", 0.194, 0.5, 0.2597], ["O", "2n", 0.2612, 0.5, 0.9137], ["O", "4o", 0.0115, 0.206, 0.6984], ["O", "4o", 0.1745, 0.2517, 0.1013], ["O", "4o", 0.4481, 0.2158, 0.297], ["F", "2n", 0.2555, 0.5, 0.5334]], "relaxed_in": "r²SCAN+U (U = 1 eV on uranium)", "starting_structure": "a measured one from the Crystallography Open Database"}, "ground_state": {"method": "r²SCAN+U", "program": "dft", "energy_above_hull_meV_per_atom": 0, "band_gap_eV": 0.67, "band_gap_with_spin_orbit_eV": 0.41, "magnetic_order": "ferromagnetic", "kind_of_order_is_decided_in_this_method": false}, "notes_on_the_results": {"notes": ["Both edges belong to the majority spin.", "The valence bands are as high at the zone-boundary point k = (0.5, 0, −0.5), to within 0.01 eV.", "The remaining notes are on the crystal's structure and ground state.", "The crystal's relaxation began in space group P-1 with 38 atoms in the primitive cell, and ended within 0.03 Å of the higher symmetry of space group P2/m.", "The magnetic order is undecided, since the lowest states are too close to rank with confidence."]}, "run_times": {"this_property": ["HSE06 single point with band energies, 2 runs (38 atoms, 18 k-points, bands at 7 k-points, spin-polarised): 10 to 12 min each on 32 vCPUs (AMD EPYC).", "PBEsol+U single point, 2 runs (38 atoms, 6 k-points, spin-polarised): 32 to 35 s each on 4 vCPUs (AMD EPYC).", "PBEsol+U search for the lowest filling of the orbitals (38 atoms, 6 k-points, spin-polarised, light settings): 2.5 min on 4 vCPUs (AMD EPYC).", "Together these used 12 vCPU-hours."]}}